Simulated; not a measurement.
{"material": "amorphous La₀.₉Zr₀.₁O₁.₅₅ on GaN", "family": "amorphous insulators on GaN and silicon carbide", "design": {"channel": "GaN", "host": "La", "guest": "Zr", "share": 0.1, "nitrogen": 0}, "what": "one periodic stack of amorphous La₀.₉Zr₀.₁O₁.₅₅ and GaN(0001), with two interfaces", "formula": "Ga120La34Zr4H18N120O68", "method": "Quenched from the melt with the learned potential PET-MAD, and partly relaxed in r²SCAN with the channel's inner planes held. The barriers use this stack's line-up, HSE06 edges for the channel, and dielectric-dependent PBE0 edges for the vibrating glass. The channel is two mirrored halves, whose backs are capped with hydrogen and face each other across a gap.", "check_against_measurements": {"summary": "Barriers for holes were compared with 18 photoemission values from three groups, mostly of simple oxides on GaN. A change of insulator within one group's values was 0.63 eV off, against 1.03 eV for predicting no change, but among the metal oxides alone it was hardly better than predicting no change. Barriers for electrons failed the same check (1.6 eV off, no better than no change), and oxynitrides, the interface's own dipole and the other properties are unchecked.", "properties": {"barrier for holes": {"bar": "missed, with an error in a change of 0.63 eV, where 0.5 was allowed and predicting no change gives 1.03", "least_change_taken_as_resolved": "0.65 eV"}}, "failed": {"barrier for electrons": "an error in a change of 1.63 eV, against a bar of 0.50 and 1.60 for predicting no change"}}, "known_limit": "Against 12 measured cases on GaN and SiC, ten of this method's conduction edges were within about 0.8 eV, as often high as low. MgO's was about 3 eV too low, and that of an oxide of Al and Ti 1.5 eV too high. So a change in the barrier for electrons between insulators was no better than predicting none.", "caveats": ["By our own rule, a cell is partly crystallised if its cations' strongest Bragg peak is over half a perfect crystal's. Glassy ones have 0.15 to 0.4 of it, and some lie between.", "The hybrid's gaps of these glasses can miss those of real films by about 2 eV either way. Silica's is 9.9 eV against a measured 8.9 (Afanas'ev and Stesmans, 2000), and MgO's barriers on GaN are 2.3 eV for holes and 0.1 for electrons, against a measured 1.2 and 2.8 (Supardan and colleagues, 2019)."], "against_photoemission": "This very pair wasn't compared. In the check's La₂O₃ on GaN, the barrier for holes is 0.97 eV below one group's measured value. This design may miss by another amount.", "quench_ps": 13.8, "partly_crystallised": false, "strongest_bragg_peak_of_the_cations": 0.319, "barriers_ev": {"electrons": 1.719, "holes": 0.242}, "r2scan_gap_at_one_k_point_ev": 2.125, "largest_force_left_ev_angstrom": 0.135, "structure_from_learned_potential": {"lattice_angstrom": [[9.567, 5.524, 0.0], [-9.567, 5.524, 0.0], [0.0, 0.0, 47.136]], "sites_fractional": [["Ga", 0.0028, 0.5002, 0.5951], ["Ga", 0.1755, 0.8309, 0.5969], ["Ga", 0.0045, 0.9937, 0.5965], ["Ga", 0.1556, 0.3172, 0.5936], ["Ga", 0.3281, 0.6575, 0.5952], ["Ga", 0.3344, 0.1691, 0.5953], ["Ga", 0.4971, 0.4982, 0.5967], ["Ga", 0.6658, 0.8367, 0.5972], ["Ga", 0.4967, 0.9966, 0.5876], ["Ga", 0.6635, 0.3347, 0.598], ["Ga", 0.8372, 0.663, 0.5969], ["Ga", 0.8371, 0.168, 0.5863], ["N", 0.1681, 0.6652, 0.5811], ["N", 0.3344, 0.0029, 0.5808], ["N", 0.1656, 0.1575, 0.5806], ["N", 0.3272, 0.4896, 0.582], ["N", 0.4975, 0.8293, 0.5817], ["N", 0.5014, 0.3343, 0.5819], ["N", 0.6674, 0.6689, 0.5839], ["N", 0.8362, 0.9987, 0.5821], ["N", 0.6662, 0.1664, 0.5827], ["N", 0.8312, 0.4939, 0.5822], ["N", 0.0049, 0.8278, 0.5826], ["N", 0.9997, 0.3349, 0.5791], ["Ga", 0.1669, 0.667, 0.5402], ["Ga", 0.3305, 0.0002, 0.5392], ["Ga", 0.1664, 0.1651, 0.5398], ["Ga", 0.3331, 0.4984, 0.5404], ["Ga", 0.4997, 0.8304, 0.5395], ["Ga", 0.5001, 0.3339, 0.5406], ["Ga", 0.667, 0.6662, 0.5414], ["Ga", 0.8342, 0.9971, 0.5396], ["Ga", 0.6663, 0.1689, 0.5387], ["Ga", 0.8332, 0.4996, 0.5408], ["Ga", 0.0007, 0.8319, 0.541], ["Ga", 0.0026, 0.3364, 0.5383], ["N", 0.0, 0.5, 0.5266], ["N", 0.1667, 0.8333, 0.5266], ["N", 0.0, 0.0, 0.5266], ["N", 0.1667, 0.3333, 0.5266], ["N", 0.3333, 0.6667, 0.5266], ["N", 0.3333, 0.1667, 0.5266], ["N", 0.5, 0.5, 0.5266], ["N", 0.6667, 0.8333, 0.5266], ["N", 0.5, 0.0, 0.5266], ["N", 0.6667, 0.3333, 0.5266], ["N", 0.8333, 0.6667, 0.5266], ["N", 0.8333, 0.1667, 0.5266], ["Ga", 0.0, 0.5, 0.4851], ["Ga", 0.1667, 0.8333, 0.4851], ["Ga", 0.0, 0.0, 0.4851], ["Ga", 0.1667, 0.3333, 0.4851], ["Ga", 0.3333, 0.6667, 0.4851], ["Ga", 0.3333, 0.1667, 0.4851], ["Ga", 0.5, 0.5, 0.4851], ["Ga", 0.6667, 0.8333, 0.4851], ["Ga", 0.5, 0.0, 0.4851], ["Ga", 0.6667, 0.3333, 0.4851], ["Ga", 0.8333, 0.6667, 0.4851], ["Ga", 0.8333, 0.1667, 0.4851], ["N", 0.1667, 0.6667, 0.4715], ["N", 0.3333, 1.0, 0.4715], ["N", 0.1667, 0.1667, 0.4715], ["N", 0.3333, 0.5, 0.4715], ["N", 0.5, 0.8333, 0.4715], ["N", 0.5, 0.3333, 0.4715], ["N", 0.6667, 0.6667, 0.4715], ["N", 0.8333, 1.0, 0.4715], ["N", 0.6667, 0.1667, 0.4715], ["N", 0.8333, 0.5, 0.4715], ["N", 0.0, 0.8333, 0.4715], ["N", 1.0, 0.3333, 0.4715], ["Ga", 0.1667, 0.6667, 0.43], ["Ga", 0.3333, 1.0, 0.43], ["Ga", 0.1667, 0.1667, 0.43], ["Ga", 0.3333, 0.5, 0.43], ["Ga", 0.5, 0.8333, 0.43], ["Ga", 0.5, 0.3333, 0.43], ["Ga", 0.6667, 0.6667, 0.43], ["Ga", 0.8333, 1.0, 0.43], ["Ga", 0.6667, 0.1667, 0.43], ["Ga", 0.8333, 0.5, 0.43], ["Ga", 0.0, 0.8333, 0.43], ["Ga", 1.0, 0.3333, 0.43], ["N", 0.0, 0.5, 0.4164], ["N", 0.1667, 0.8333, 0.4164], ["N", 0.0, 0.0, 0.4164], ["N", 0.1667, 0.3333, 0.4164], ["N", 0.3333, 0.6667, 0.4164], ["N", 0.3333, 0.1667, 0.4164], ["N", 0.5, 0.5, 0.4164], ["N", 0.6667, 0.8333, 0.4164], ["N", 0.5, 0.0, 0.4164], ["N", 0.6667, 0.3333, 0.4164], ["N", 0.8333, 0.6667, 0.4164], ["N", 0.8333, 0.1667, 0.4164], ["Ga", 0.0, 0.5, 0.3749], ["Ga", 0.1667, 0.8333, 0.3749], ["Ga", 0.0, 0.0, 0.3749], ["Ga", 0.1667, 0.3333, 0.3749], ["Ga", 0.3333, 0.6667, 0.3749], ["Ga", 0.3333, 0.1667, 0.3749], ["Ga", 0.5, 0.5, 0.3749], ["Ga", 0.6667, 0.8333, 0.3749], ["Ga", 0.5, 0.0, 0.3749], ["Ga", 0.6667, 0.3333, 0.3749], ["Ga", 0.8333, 0.6667, 0.3749], ["Ga", 0.8333, 0.1667, 0.3749], ["N", 0.1667, 0.6667, 0.3613], ["N", 0.3333, 1.0, 0.3613], ["N", 0.1667, 0.1667, 0.3613], ["N", 0.3333, 0.5, 0.3613], ["N", 0.5, 0.8333, 0.3613], ["N", 0.5, 0.3333, 0.3613], ["N", 0.6667, 0.6667, 0.3613], ["N", 0.8333, 1.0, 0.3613], ["N", 0.6667, 0.1667, 0.3613], ["N", 0.8333, 0.5, 0.3613], ["N", 0.0, 0.8333, 0.3613], ["N", 1.0, 0.3333, 0.3613], ["H", 0.3333, 1.0, 0.3396], ["H", 0.1667, 0.1667, 0.3396], ["H", 0.3333, 0.5, 0.3396], ["H", 0.5, 0.8333, 0.3396], ["H", 0.6667, 0.6667, 0.3396], ["H", 0.6667, 0.1667, 0.3396], ["H", 0.8333, 0.5, 0.3396], ["H", 0.0, 0.8333, 0.3396], ["H", 1.0, 0.3333, 0.3396], ["Ga", 0.9931, 0.4983, 0.9988], ["Ga", 0.1637, 0.8332, 0.0073], ["Ga", 0.9972, 0.9998, 0.9985], ["Ga", 0.1686, 0.3383, 0.9983], ["Ga", 0.3342, 0.6727, 0.0017], ["Ga", 0.3278, 0.1697, 0.9991], ["Ga", 0.4998, 0.5029, 0.0121], ["Ga", 0.6657, 0.8343, 0.9996], ["Ga", 0.498, 0.0022, 0.9989], ["Ga", 0.6646, 0.3336, 0.9965], ["Ga", 0.8262, 0.6617, 0.001], ["Ga", 0.8337, 0.1665, 0.9973], ["N", 0.1613, 0.6644, 0.0142], ["N", 0.3304, 0.0033, 0.0134], ["N", 0.1625, 0.1685, 0.013], ["N", 0.3315, 0.5037, 0.0149], ["N", 0.5016, 0.8387, 0.014], ["N", 0.4991, 0.3329, 0.0136], ["N", 0.6666, 0.671, 0.0159], ["N", 0.8322, 0.9999, 0.013], ["N", 0.666, 0.1693, 0.0118], ["N", 0.8277, 0.496, 0.0136], ["N", 0.9948, 0.8309, 0.0135], ["N", 0.0006, 0.3356, 0.0123], ["Ga", 0.1651, 0.6644, 0.056], ["Ga", 0.3351, 0.0019, 0.0556], ["Ga", 0.1657, 0.1669, 0.0545], ["Ga", 0.3294, 0.4997, 0.0567], ["Ga", 0.5013, 0.8349, 0.0551], ["Ga", 0.5008, 0.3298, 0.056], ["Ga", 0.6698, 0.6707, 0.0571], ["Ga", 0.8335, 0.0009, 0.0544], ["Ga", 0.6678, 0.1675, 0.0538], ["Ga", 0.8324, 0.4984, 0.0548], ["Ga", 0.998, 0.8337, 0.0558], ["Ga", 0.9995, 0.3329, 0.0541], ["N", 0.0, 0.5, 0.0687], ["N", 0.1667, 0.8333, 0.0687], ["N", 0.0, 0.0, 0.0687], ["N", 0.1667, 0.3333, 0.0687], ["N", 0.3333, 0.6667, 0.0687], ["N", 0.3333, 0.1667, 0.0687], ["N", 0.5, 0.5, 0.0687], ["N", 0.6667, 0.8333, 0.0687], ["N", 0.5, 0.0, 0.0687], ["N", 0.6667, 0.3333, 0.0687], ["N", 0.8333, 0.6667, 0.0687], ["N", 0.8333, 0.1667, 0.0687], ["Ga", 0.0, 0.5, 0.1102], ["Ga", 0.1667, 0.8333, 0.1102], ["Ga", 0.0, 0.0, 0.1102], ["Ga", 0.1667, 0.3333, 0.1102], ["Ga", 0.3333, 0.6667, 0.1102], ["Ga", 0.3333, 0.1667, 0.1102], ["Ga", 0.5, 0.5, 0.1102], ["Ga", 0.6667, 0.8333, 0.1102], ["Ga", 0.5, 0.0, 0.1102], ["Ga", 0.6667, 0.3333, 0.1102], ["Ga", 0.8333, 0.6667, 0.1102], ["Ga", 0.8333, 0.1667, 0.1102], ["N", 0.1667, 0.6667, 0.1238], ["N", 0.3333, 1.0, 0.1238], ["N", 0.1667, 0.1667, 0.1238], ["N", 0.3333, 0.5, 0.1238], ["N", 0.5, 0.8333, 0.1238], ["N", 0.5, 0.3333, 0.1238], ["N", 0.6667, 0.6667, 0.1238], ["N", 0.8333, 1.0, 0.1238], ["N", 0.6667, 0.1667, 0.1238], ["N", 0.8333, 0.5, 0.1238], ["N", 0.0, 0.8333, 0.1238], ["N", 1.0, 0.3333, 0.1238], ["Ga", 0.1667, 0.6667, 0.1653], ["Ga", 0.3333, 1.0, 0.1653], ["Ga", 0.1667, 0.1667, 0.1653], ["Ga", 0.3333, 0.5, 0.1653], ["Ga", 0.5, 0.8333, 0.1653], ["Ga", 0.5, 0.3333, 0.1653], ["Ga", 0.6667, 0.6667, 0.1653], ["Ga", 0.8333, 1.0, 0.1653], ["Ga", 0.6667, 0.1667, 0.1653], ["Ga", 0.8333, 0.5, 0.1653], ["Ga", 0.0, 0.8333, 0.1653], ["Ga", 1.0, 0.3333, 0.1653], ["N", 0.0, 0.5, 0.1789], ["N", 0.1667, 0.8333, 0.1789], ["N", 0.0, 0.0, 0.1789], ["N", 0.1667, 0.3333, 0.1789], ["N", 0.3333, 0.6667, 0.1789], ["N", 0.3333, 0.1667, 0.1789], ["N", 0.5, 0.5, 0.1789], ["N", 0.6667, 0.8333, 0.1789], ["N", 0.5, 0.0, 0.1789], ["N", 0.6667, 0.3333, 0.1789], ["N", 0.8333, 0.6667, 0.1789], ["N", 0.8333, 0.1667, 0.1789], ["Ga", 0.0, 0.5, 0.2204], ["Ga", 0.1667, 0.8333, 0.2204], ["Ga", 0.0, 0.0, 0.2204], ["Ga", 0.1667, 0.3333, 0.2204], ["Ga", 0.3333, 0.6667, 0.2204], ["Ga", 0.3333, 0.1667, 0.2204], ["Ga", 0.5, 0.5, 0.2204], ["Ga", 0.6667, 0.8333, 0.2204], ["Ga", 0.5, 0.0, 0.2204], ["Ga", 0.6667, 0.3333, 0.2204], ["Ga", 0.8333, 0.6667, 0.2204], ["Ga", 0.8333, 0.1667, 0.2204], ["N", 0.1667, 0.6667, 0.234], ["N", 0.3333, 1.0, 0.234], ["N", 0.1667, 0.1667, 0.234], ["N", 0.3333, 0.5, 0.234], ["N", 0.5, 0.8333, 0.234], ["N", 0.5, 0.3333, 0.234], ["N", 0.6667, 0.6667, 0.234], ["N", 0.8333, 1.0, 0.234], ["N", 0.6667, 0.1667, 0.234], ["N", 0.8333, 0.5, 0.234], ["N", 0.0, 0.8333, 0.234], ["N", 1.0, 0.3333, 0.234], ["H", 0.3333, 1.0, 0.2556], ["H", 0.1667, 0.1667, 0.2556], ["H", 0.3333, 0.5, 0.2556], ["H", 0.5, 0.8333, 0.2556], ["H", 0.6667, 0.6667, 0.2556], ["H", 0.6667, 0.1667, 0.2556], ["H", 0.8333, 0.5, 0.2556], ["H", 0.0, 0.8333, 0.2556], ["H", 1.0, 0.3333, 0.2556], ["O", 0.2272, 0.601, 0.695], ["O", 0.6742, 0.5518, 0.9108], ["O", 0.9871, 0.8727, 0.8562], ["La", 0.8887, 0.0797, 0.6569], ["O", 0.8133, 0.9004, 0.6902], ["O", 0.826, 0.0093, 0.7438], ["O", 0.1889, 0.5747, 0.7563], ["O", 0.0754, 0.3364, 0.9038], ["O", 0.6987, 0.7178, 0.7375], ["O", 0.1259, 0.4337, 0.8096], ["La", 0.6944, 0.1376, 0.802], ["La", 0.6728, 0.795, 0.7845], ["O", 0.6133, 0.0185, 0.6978], ["O", 0.4922, 0.4895, 0.6361], ["La", 0.2939, 0.1813, 0.8597], ["O", 0.991, 0.9637, 0.6351], ["La", 0.9682, 0.4892, 0.7853], ["La", 0.4067, 0.816, 0.6653], ["O", 0.5216, 0.7175, 0.692], ["O", 0.839, 0.4026, 0.9017], ["O", 0.0805, 0.2516, 0.6291], ["O", 0.0188, 0.4893, 0.6332], ["La", 0.3221, 0.6592, 0.8007], ["O", 0.2115, 0.3732, 0.9603], ["La", 0.1951, 0.4384, 0.6593], ["La", 0.8599, 0.4742, 0.6638], ["O", 0.5027, 0.8107, 0.749], ["O", 0.4217, 0.5929, 0.9178], ["O", 0.9594, 0.5611, 0.8418], ["La", 0.1755, 0.5393, 0.9314], ["O", 0.3817, 0.3207, 0.9055], ["O", 0.8137, 0.2187, 0.8491], ["La", 0.9576, 0.8955, 0.729], ["O", 0.9679, 0.708, 0.9188], ["O", 0.0962, 0.0942, 0.698], ["La", 0.291, 0.9939, 0.7943], ["O", 0.8989, 0.2524, 0.7779], ["O", 0.5748, 0.0478, 0.9011], ["La", 0.3723, 0.563, 0.7311], ["O", 0.8943, 0.4412, 0.7324], ["La", 0.5022, 0.8355, 0.9325], ["O", 0.4513, 0.5639, 0.7809], ["La", 0.0881, 0.2107, 0.795], ["O", 0.3273, 0.6875, 0.9639], ["La", 0.5128, 0.5743, 0.8745], ["Zr", 0.279, 0.2238, 0.7219], ["La", 0.0787, 0.4111, 0.857], ["O", 0.3447, 0.3822, 0.6904], ["O", 0.6688, 0.8736, 0.6354], ["La", 0.6962, 0.6974, 0.6622], ["O", 0.0041, 0.9823, 0.9602], ["O", 0.7211, 0.3649, 0.804], ["La", 0.518, 0.4027, 0.7968], ["O", 0.8432, 0.1615, 0.9591], ["O", 0.9535, 0.2943, 0.6805], ["La", 0.8677, 0.9913, 0.8557], ["O", 0.4758, 0.3347, 0.7435], ["O", 0.293, 0.2013, 0.8071], ["O", 0.6515, 0.4709, 0.6849], ["O", 0.1689, 0.7544, 0.7994], ["La", 0.1257, 0.8136, 0.884], ["La", 0.8221, 0.1863, 0.9141], ["La", 0.9487, 0.2575, 0.7281], ["O", 0.3917, 0.1675, 0.6906], ["Zr", 0.6541, 0.8812, 0.7182], ["O", 0.9096, 0.9581, 0.8039], ["O", 0.8375, 0.6398, 0.6354], ["O", 0.2959, 0.7628, 0.9007], ["O", 0.6502, 0.3434, 0.9568], ["La", 0.1171, 0.6843, 0.724], ["O", 0.2271, 0.0341, 0.9031], ["La", 0.464, 0.0647, 0.725], ["O", 0.5007, 0.0829, 0.7746], ["La", 0.1373, 0.1731, 0.9292], ["O", 0.4764, 0.0005, 0.9606], ["O", 0.3341, 0.1771, 0.6343], ["La", 0.4696, 0.8814, 0.8626], ["O", 0.6992, 0.6381, 0.8147], ["Zr", 0.8235, 0.5165, 0.9341], ["O", 0.2882, 0.8835, 0.6986], ["O", 0.6454, 0.3233, 0.6373], ["La", 0.7313, 0.5258, 0.7324], ["La", 0.1799, 0.9822, 0.6635], ["O", 0.7805, 0.6343, 0.9637], ["O", 0.9324, 0.6999, 0.7001], ["La", 0.4825, 0.4628, 0.9443], ["La", 0.4507, 0.1378, 0.9272], ["O", 0.657, 0.807, 0.961], ["O", 0.9159, 0.0346, 0.9039], ["O", 0.3414, 0.9972, 0.8455], ["O", 0.9266, 0.6874, 0.7633], ["O", 0.174, 0.2991, 0.7449], ["O", 0.5131, 0.3758, 0.8479], ["O", 0.6409, 0.8201, 0.8805], ["O", 0.2224, 0.034, 0.7449], ["La", 0.9378, 0.7459, 0.8142], ["La", 0.8315, 0.8198, 0.9295], ["O", 0.9762, 0.5059, 0.9599], ["O", 0.3376, 0.2, 0.961], ["O", 0.5701, 0.8904, 0.8164], ["O", 0.0924, 0.2063, 0.8465], ["Zr", 0.4797, 0.3325, 0.6616], ["La", 0.743, 0.3978, 0.8562], ["O", 0.3412, 0.6147, 0.8505], ["O", 0.3362, 0.6429, 0.6334], ["O", 0.2446, 0.858, 0.6336]]}, "structure_after_r2scan": {"lattice_angstrom": [[9.567, 5.524, 0.0], [-9.567, 5.524, 0.0], [0.0, 0.0, 47.136]], "sites_fractional": [["Ga", 0.0034, 0.5008, 0.5953], ["Ga", 0.1781, 0.8325, 0.5969], ["Ga", 0.0042, 0.9934, 0.5973], ["Ga", 0.1537, 0.3168, 0.5927], ["Ga", 0.3275, 0.6553, 0.5952], ["Ga", 0.3352, 0.1697, 0.5958], ["Ga", 0.5001, 0.4985, 0.597], ["Ga", 0.6658, 0.8353, 0.5972], ["Ga", 0.4982, 0.9967, 0.589], ["Ga", 0.665, 0.3331, 0.5984], ["Ga", 0.8393, 0.6622, 0.5974], ["Ga", 0.8467, 0.1717, 0.5888], ["N", 0.169, 0.6659, 0.5811], ["N", 0.3371, 0.0051, 0.5807], ["N", 0.166, 0.157, 0.5807], ["N", 0.3288, 0.488, 0.5819], ["N", 0.497, 0.8282, 0.5817], ["N", 0.503, 0.3338, 0.5821], ["N", 0.6695, 0.6689, 0.5837], ["N", 0.8369, 0.9983, 0.5821], ["N", 0.6707, 0.1655, 0.5833], ["N", 0.8316, 0.4933, 0.5821], ["N", 0.0065, 0.8283, 0.5827], ["N", 0.0021, 0.339, 0.578], ["Ga", 0.1666, 0.6669, 0.5404], ["Ga", 0.3313, 0.0006, 0.5396], ["Ga", 0.1665, 0.1646, 0.5401], ["Ga", 0.3332, 0.498, 0.5406], ["Ga", 0.4995, 0.8308, 0.5398], ["Ga", 0.5004, 0.3338, 0.541], ["Ga", 0.6675, 0.6663, 0.5416], ["Ga", 0.8343, 0.9978, 0.5402], ["Ga", 0.6675, 0.1689, 0.5397], ["Ga", 0.8331, 0.4994, 0.5411], ["Ga", 0.0008, 0.832, 0.5414], ["Ga", 0.0018, 0.3363, 0.5381], ["N", 0.0, 0.5, 0.5266], ["N", 0.1667, 0.8333, 0.5266], ["N", 0.0, 0.0, 0.5266], ["N", 0.1667, 0.3333, 0.5266], ["N", 0.3333, 0.6667, 0.5266], ["N", 0.3333, 0.1667, 0.5266], ["N", 0.5, 0.5, 0.5266], ["N", 0.6667, 0.8333, 0.5266], ["N", 0.5, 0.0, 0.5266], ["N", 0.6667, 0.3333, 0.5266], ["N", 0.8333, 0.6667, 0.5266], ["N", 0.8333, 0.1667, 0.5266], ["Ga", 0.0, 0.5, 0.4851], ["Ga", 0.1667, 0.8333, 0.4851], ["Ga", 0.0, 0.0, 0.4851], ["Ga", 0.1667, 0.3333, 0.4851], ["Ga", 0.3333, 0.6667, 0.4851], ["Ga", 0.3333, 0.1667, 0.4851], ["Ga", 0.5, 0.5, 0.4851], ["Ga", 0.6667, 0.8333, 0.4851], ["Ga", 0.5, 0.0, 0.4851], ["Ga", 0.6667, 0.3333, 0.4851], ["Ga", 0.8333, 0.6667, 0.4851], ["Ga", 0.8333, 0.1667, 0.4851], ["N", 0.1667, 0.6667, 0.4715], ["N", 0.3333, 1.0, 0.4715], ["N", 0.1667, 0.1667, 0.4715], ["N", 0.3333, 0.5, 0.4715], ["N", 0.5, 0.8333, 0.4715], ["N", 0.5, 0.3333, 0.4715], ["N", 0.6667, 0.6667, 0.4715], ["N", 0.8333, 1.0, 0.4715], ["N", 0.6667, 0.1667, 0.4715], ["N", 0.8333, 0.5, 0.4715], ["N", 0.0, 0.8333, 0.4715], ["N", 1.0, 0.3333, 0.4715], ["Ga", 0.1667, 0.6667, 0.43], ["Ga", 0.3333, 1.0, 0.43], ["Ga", 0.1667, 0.1667, 0.43], ["Ga", 0.3333, 0.5, 0.43], ["Ga", 0.5, 0.8333, 0.43], ["Ga", 0.5, 0.3333, 0.43], ["Ga", 0.6667, 0.6667, 0.43], ["Ga", 0.8333, 1.0, 0.43], ["Ga", 0.6667, 0.1667, 0.43], ["Ga", 0.8333, 0.5, 0.43], ["Ga", 0.0, 0.8333, 0.43], ["Ga", 1.0, 0.3333, 0.43], ["N", 0.0, 0.5, 0.4164], ["N", 0.1667, 0.8333, 0.4164], ["N", 0.0, 0.0, 0.4164], ["N", 0.1667, 0.3333, 0.4164], ["N", 0.3333, 0.6667, 0.4164], ["N", 0.3333, 0.1667, 0.4164], ["N", 0.5, 0.5, 0.4164], ["N", 0.6667, 0.8333, 0.4164], ["N", 0.5, 0.0, 0.4164], ["N", 0.6667, 0.3333, 0.4164], ["N", 0.8333, 0.6667, 0.4164], ["N", 0.8333, 0.1667, 0.4164], ["Ga", 0.0, 0.5, 0.3749], ["Ga", 0.1667, 0.8333, 0.3749], ["Ga", 0.0, 0.0, 0.3749], ["Ga", 0.1667, 0.3333, 0.3749], ["Ga", 0.3333, 0.6667, 0.3749], ["Ga", 0.3333, 0.1667, 0.3749], ["Ga", 0.5, 0.5, 0.3749], ["Ga", 0.6667, 0.8333, 0.3749], ["Ga", 0.5, 0.0, 0.3749], ["Ga", 0.6667, 0.3333, 0.3749], ["Ga", 0.8333, 0.6667, 0.3749], ["Ga", 0.8333, 0.1667, 0.3749], ["N", 0.1667, 0.6667, 0.3613], ["N", 0.3333, 1.0, 0.3613], ["N", 0.1667, 0.1667, 0.3613], ["N", 0.3333, 0.5, 0.3613], ["N", 0.5, 0.8333, 0.3613], ["N", 0.5, 0.3333, 0.3613], ["N", 0.6667, 0.6667, 0.3613], ["N", 0.8333, 1.0, 0.3613], ["N", 0.6667, 0.1667, 0.3613], ["N", 0.8333, 0.5, 0.3613], ["N", 0.0, 0.8333, 0.3613], ["N", 1.0, 0.3333, 0.3613], ["H", 0.3333, 1.0, 0.3396], ["H", 0.1667, 0.1667, 0.3396], ["H", 0.3333, 0.5, 0.3396], ["H", 0.5, 0.8333, 0.3396], ["H", 0.6667, 0.6667, 0.3396], ["H", 0.6667, 0.1667, 0.3396], ["H", 0.8333, 0.5, 0.3396], ["H", 0.0, 0.8333, 0.3396], ["H", 1.0, 0.3333, 0.3396], ["Ga", 0.991, 0.4981, 0.9985], ["Ga", 0.1653, 0.8352, 0.0066], ["Ga", 0.9996, 0.0022, 0.9984], ["Ga", 0.1685, 0.3394, 0.998], ["Ga", 0.3359, 0.6747, 0.0013], ["Ga", 0.3297, 0.1717, 0.9987], ["Ga", 0.5002, 0.5024, 0.0113], ["Ga", 0.6655, 0.8345, 0.998], ["Ga", 0.4997, 0.0046, 0.9981], ["Ga", 0.6645, 0.3385, 0.9979], ["Ga", 0.8311, 0.6663, 0.0011], ["Ga", 0.8327, 0.1669, 0.997], ["N", 0.1617, 0.6653, 0.0137], ["N", 0.332, 0.0047, 0.0133], ["N", 0.1642, 0.171, 0.0131], ["N", 0.3327, 0.5051, 0.0147], ["N", 0.5033, 0.8407, 0.0137], ["N", 0.4982, 0.333, 0.0148], ["N", 0.6672, 0.6715, 0.0151], ["N", 0.8319, 0.9997, 0.0126], ["N", 0.6669, 0.1721, 0.012], ["N", 0.8295, 0.4998, 0.0142], ["N", 0.9983, 0.835, 0.0141], ["N", 0.0001, 0.3361, 0.0122], ["Ga", 0.165, 0.6646, 0.0555], ["Ga", 0.3353, 0.0022, 0.0552], ["Ga", 0.166, 0.1673, 0.0542], ["Ga", 0.3297, 0.4998, 0.0562], ["Ga", 0.5019, 0.8355, 0.0546], ["Ga", 0.5004, 0.3301, 0.0561], ["Ga", 0.6697, 0.6708, 0.0563], ["Ga", 0.8332, 0.0006, 0.0539], ["Ga", 0.6676, 0.1676, 0.0536], ["Ga", 0.8328, 0.499, 0.0549], ["Ga", 0.9988, 0.8343, 0.0556], ["Ga", 0.9993, 0.3329, 0.0537], ["N", 0.0, 0.5, 0.0687], ["N", 0.1667, 0.8333, 0.0687], ["N", 0.0, 0.0, 0.0687], ["N", 0.1667, 0.3333, 0.0687], ["N", 0.3333, 0.6667, 0.0687], ["N", 0.3333, 0.1667, 0.0687], ["N", 0.5, 0.5, 0.0687], ["N", 0.6667, 0.8333, 0.0687], ["N", 0.5, 0.0, 0.0687], ["N", 0.6667, 0.3333, 0.0687], ["N", 0.8333, 0.6667, 0.0687], ["N", 0.8333, 0.1667, 0.0687], ["Ga", 0.0, 0.5, 0.1102], ["Ga", 0.1667, 0.8333, 0.1102], ["Ga", 0.0, 0.0, 0.1102], ["Ga", 0.1667, 0.3333, 0.1102], ["Ga", 0.3333, 0.6667, 0.1102], ["Ga", 0.3333, 0.1667, 0.1102], ["Ga", 0.5, 0.5, 0.1102], ["Ga", 0.6667, 0.8333, 0.1102], ["Ga", 0.5, 0.0, 0.1102], ["Ga", 0.6667, 0.3333, 0.1102], ["Ga", 0.8333, 0.6667, 0.1102], ["Ga", 0.8333, 0.1667, 0.1102], ["N", 0.1667, 0.6667, 0.1238], ["N", 0.3333, 1.0, 0.1238], ["N", 0.1667, 0.1667, 0.1238], ["N", 0.3333, 0.5, 0.1238], ["N", 0.5, 0.8333, 0.1238], ["N", 0.5, 0.3333, 0.1238], ["N", 0.6667, 0.6667, 0.1238], ["N", 0.8333, 1.0, 0.1238], ["N", 0.6667, 0.1667, 0.1238], ["N", 0.8333, 0.5, 0.1238], ["N", 0.0, 0.8333, 0.1238], ["N", 1.0, 0.3333, 0.1238], ["Ga", 0.1667, 0.6667, 0.1653], ["Ga", 0.3333, 1.0, 0.1653], ["Ga", 0.1667, 0.1667, 0.1653], ["Ga", 0.3333, 0.5, 0.1653], ["Ga", 0.5, 0.8333, 0.1653], ["Ga", 0.5, 0.3333, 0.1653], ["Ga", 0.6667, 0.6667, 0.1653], ["Ga", 0.8333, 1.0, 0.1653], ["Ga", 0.6667, 0.1667, 0.1653], ["Ga", 0.8333, 0.5, 0.1653], ["Ga", 0.0, 0.8333, 0.1653], ["Ga", 1.0, 0.3333, 0.1653], ["N", 0.0, 0.5, 0.1789], ["N", 0.1667, 0.8333, 0.1789], ["N", 0.0, 0.0, 0.1789], ["N", 0.1667, 0.3333, 0.1789], ["N", 0.3333, 0.6667, 0.1789], ["N", 0.3333, 0.1667, 0.1789], ["N", 0.5, 0.5, 0.1789], ["N", 0.6667, 0.8333, 0.1789], ["N", 0.5, 0.0, 0.1789], ["N", 0.6667, 0.3333, 0.1789], ["N", 0.8333, 0.6667, 0.1789], ["N", 0.8333, 0.1667, 0.1789], ["Ga", 0.0, 0.5, 0.2204], ["Ga", 0.1667, 0.8333, 0.2204], ["Ga", 0.0, 0.0, 0.2204], ["Ga", 0.1667, 0.3333, 0.2204], ["Ga", 0.3333, 0.6667, 0.2204], ["Ga", 0.3333, 0.1667, 0.2204], ["Ga", 0.5, 0.5, 0.2204], ["Ga", 0.6667, 0.8333, 0.2204], ["Ga", 0.5, 0.0, 0.2204], ["Ga", 0.6667, 0.3333, 0.2204], ["Ga", 0.8333, 0.6667, 0.2204], ["Ga", 0.8333, 0.1667, 0.2204], ["N", 0.1667, 0.6667, 0.234], ["N", 0.3333, 1.0, 0.234], ["N", 0.1667, 0.1667, 0.234], ["N", 0.3333, 0.5, 0.234], ["N", 0.5, 0.8333, 0.234], ["N", 0.5, 0.3333, 0.234], ["N", 0.6667, 0.6667, 0.234], ["N", 0.8333, 1.0, 0.234], ["N", 0.6667, 0.1667, 0.234], ["N", 0.8333, 0.5, 0.234], ["N", 0.0, 0.8333, 0.234], ["N", 1.0, 0.3333, 0.234], ["H", 0.3333, 1.0, 0.2556], ["H", 0.1667, 0.1667, 0.2556], ["H", 0.3333, 0.5, 0.2556], ["H", 0.5, 0.8333, 0.2556], ["H", 0.6667, 0.6667, 0.2556], ["H", 0.6667, 0.1667, 0.2556], ["H", 0.8333, 0.5, 0.2556], ["H", 0.0, 0.8333, 0.2556], ["H", 1.0, 0.3333, 0.2556], ["O", 0.2241, 0.5853, 0.6939], ["O", 0.6827, 0.5831, 0.9129], ["O", 0.0492, 0.9238, 0.8523], ["La", 0.8741, 0.072, 0.6567], ["O", 0.8185, 0.9096, 0.6912], ["O", 0.8138, 0.0244, 0.7449], ["O", 0.1913, 0.5836, 0.7557], ["O", 0.0597, 0.3598, 0.9015], ["O", 0.703, 0.7297, 0.7379], ["O", 0.1558, 0.4694, 0.8105], ["La", 0.7049, 0.1439, 0.7952], ["La", 0.6972, 0.8102, 0.7849], ["O", 0.6076, 0.008, 0.6943], ["O", 0.5041, 0.4927, 0.6359], ["La", 0.3148, 0.2004, 0.86], ["O", 0.9866, 0.9581, 0.6356], ["La", 0.9866, 0.5114, 0.7886], ["La", 0.4072, 0.8036, 0.6646], ["O", 0.5276, 0.7129, 0.6921], ["O", 0.7602, 0.3601, 0.9058], ["O", 0.0512, 0.2403, 0.6257], ["O", 0.0169, 0.4853, 0.6331], ["La", 0.3485, 0.698, 0.796], ["O", 0.2071, 0.3767, 0.96], ["La", 0.1882, 0.4244, 0.6588], ["La", 0.8548, 0.4541, 0.6649], ["O", 0.4919, 0.8221, 0.7461], ["O", 0.4229, 0.6014, 0.9126], ["O", 0.973, 0.5559, 0.8431], ["La", 0.1674, 0.5455, 0.932], ["O", 0.3925, 0.3335, 0.9061], ["O", 0.7522, 0.162, 0.8465], ["La", 0.9645, 0.9081, 0.73], ["O", 0.9726, 0.6978, 0.9147], ["O", 0.1044, 0.0989, 0.6987], ["La", 0.2996, 0.0174, 0.795], ["O", 0.9274, 0.2833, 0.7772], ["O", 0.5776, 0.0473, 0.9022], ["La", 0.3829, 0.5621, 0.7308], ["O", 0.8919, 0.4466, 0.7226], ["La", 0.4968, 0.8382, 0.9298], ["O", 0.4716, 0.5863, 0.7812], ["La", 0.1166, 0.2501, 0.7956], ["O", 0.3325, 0.6886, 0.9636], ["La", 0.558, 0.6108, 0.8707], ["Zr", 0.2893, 0.2281, 0.722], ["La", 0.1587, 0.4856, 0.8581], ["O", 0.3475, 0.379, 0.6885], ["O", 0.6626, 0.8684, 0.6352], ["La", 0.7134, 0.7005, 0.6633], ["O", 0.0142, 0.9906, 0.9604], ["O", 0.7328, 0.3752, 0.8026], ["La", 0.5366, 0.4247, 0.7975], ["O", 0.8358, 0.1564, 0.959], ["O", 0.9465, 0.2863, 0.6791], ["La", 0.9058, 0.0253, 0.8543], ["O", 0.4791, 0.3703, 0.7433], ["O", 0.3155, 0.2312, 0.8075], ["O", 0.6569, 0.4734, 0.6845], ["O", 0.1771, 0.7744, 0.8012], ["La", 0.1517, 0.8368, 0.8847], ["La", 0.8286, 0.187, 0.9134], ["La", 0.9606, 0.2703, 0.7276], ["O", 0.3997, 0.1686, 0.6916], ["Zr", 0.6539, 0.8835, 0.7179], ["O", 0.9321, 0.9778, 0.8028], ["O", 0.8415, 0.6339, 0.6353], ["O", 0.2844, 0.7447, 0.8993], ["O", 0.6487, 0.3672, 0.9598], ["La", 0.1115, 0.6746, 0.7214], ["O", 0.2574, 0.0518, 0.9044], ["La", 0.4548, 0.0406, 0.7242], ["O", 0.5024, 0.0953, 0.7725], ["La", 0.1555, 0.1795, 0.9293], ["O", 0.4821, 0.0075, 0.9601], ["O", 0.3294, 0.1807, 0.6347], ["La", 0.5201, 0.9293, 0.858], ["O", 0.7158, 0.6667, 0.8212], ["Zr", 0.8197, 0.5235, 0.9338], ["O", 0.28, 0.8726, 0.6961], ["O", 0.6437, 0.3123, 0.6374], ["La", 0.7338, 0.5324, 0.7322], ["La", 0.1786, 0.9785, 0.6642], ["O", 0.8127, 0.6606, 0.9635], ["O", 0.9377, 0.7267, 0.7005], ["La", 0.481, 0.4868, 0.9426], ["La", 0.4868, 0.1714, 0.9276], ["O", 0.6517, 0.8013, 0.9596], ["O", 0.9469, 0.0487, 0.9031], ["O", 0.3804, 0.0313, 0.8442], ["O", 0.9216, 0.6853, 0.7651], ["O", 0.1831, 0.3072, 0.7441], ["O", 0.5387, 0.3922, 0.8485], ["O", 0.6799, 0.8508, 0.8803], ["O", 0.2334, 0.0432, 0.7451], ["La", 0.9545, 0.763, 0.8162], ["La", 0.8392, 0.8313, 0.9287], ["O", 0.9677, 0.5022, 0.9598], ["O", 0.3443, 0.2079, 0.9612], ["O", 0.5825, 0.9049, 0.8105], ["O", 0.1202, 0.2446, 0.8474], ["Zr", 0.4807, 0.3333, 0.662], ["La", 0.7483, 0.3797, 0.8545], ["O", 0.3899, 0.6578, 0.8469], ["O", 0.3287, 0.6282, 0.6328], ["O", 0.2529, 0.8627, 0.6328]]}, "definitions": "The barrier for holes is the channel's valence edge less the insulator's, and that for electrons is the insulator's conduction edge less the channel's. By our own rule, the glass's valence edge passes over one filled level for every 20 anions, which in oxides usually puts it 0.2 to 0.7 eV under the highest, and with nitrogen can put it further. Its conduction edge passes over up to as many empty levels that are spread over fewer than ten atoms.", "run_times": ["r²SCAN and HSE06 on the channel's crystal (4 atoms): 11 s on 16 vCPUs (Intel Xeon).", "melt, quench and vibrations of the glass with PET-MAD, 6 runs (92 atoms): 1,346 to 2,226 s each on 4 vCPUs (AMD EPYC).", "r²SCAN relaxation of the glass in the DFT code, 6 runs (92 atoms): 296 to 988 s each on 16 vCPUs (AMD EPYC, Intel Xeon).", "levels of the glass in the DFT code, once with HSE06 and twice with dielectric-dependent PBE0, 6 runs (92 atoms): 270 to 587 s each on 16 vCPUs (AMD EPYC, Intel Xeon).", "melt and quench of the insulator on the channel with PET-MAD, 10 runs (274 atoms): 1,052 to 1,967 s each on 16 vCPUs (AMD EPYC).", "r²SCAN relaxation of the stack in the DFT code, 10 runs (364 atoms): 692 to 1,546 s each on 16 vCPUs (AMD EPYC, Intel Xeon)."]}